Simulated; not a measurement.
{"formula": "SrCoCuGe2", "space_group": "I-4m2", "property": "altermagnetism and spin splitting", "method": {"name": "r²SCAN", "program": "dft", "known_error": "Its classing of a given order agreed with a second analysis for all 137 antiferromagnets in our tests, so it is as sure as the calculated order and structure."}, "notes": ["In the calculated order, spins are opposed in all of the Co–Co pairs at 4.17 Å and in none at 5.90 Å. The real crystal's pattern can be another.", "The remaining notes are on the crystal's structure and ground state.", "r²SCAN puts the magnetic metals Cr, Fe and Co too low in energy beside many of their compounds, so one that has been made can seem unstable, most of all where that element is among its competing phases.", "r²SCAN can give a metal moments that are too large, or that the real one lacks, and can choose the wrong order."], "values": {"is_altermagnet": false, "largest_spin_moment_within_a_sphere_μB": 1.61}, "structure": {"cell": {"a": 4.175, "c": 10.446}, "sites": [["Sr", "2a", 0, 0, 0], ["Co", "2c", 0, 0.5, 0.25], ["Cu", "2d", 0, 0.5, 0.75], ["Ge", "4e", 0, 0, 0.367]], "relaxed_in": "r²SCAN", "starting_structure": "a calculated one from the Alexandria database"}, "ground_state": {"method": "r²SCAN", "program": "dft", "energy_above_hull_meV_per_atom": 40, "magnetic_order": "antiferromagnetic"}, "notes_on_the_results": {"notes": ["It isn't an altermagnet, since a translation takes one spin's atoms to the other's, which makes the two spins' bands the same at every k-point. None of the orders that were searched is one."]}}